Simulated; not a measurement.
{"formula": "YScB12", "space_group": "P4/mmm", "property": "Bader charges", "method": {"name": "r²SCAN, with Bader's analysis of the density", "program": "our DFT code", "known_error": "In our tests on over 100 crystals, our DFT code's and VASP's mean charges of an element differed by 0.01 e in the median, and by about 0.3 e at most, in perchlorates, where our DFT code's match a calculation with all the electrons."}, "notes": ["Sites are numbered by element in the order of the structure's list, and are given only where an element's atoms differ by 0.05 e or more.", "A Bader charge is not an oxidation state: in a salt it's usually smaller, and in an alloy it also counts how the atoms share the space.", "Our own script averages the atoms' charges, and gives any maximum of the density on a bond between two like atoms of a non-metal or metalloid to those atoms.", "Electrons between the atoms, as in an electride, count as an atom's unless the density has a maximum there."], "values": {"mean_charges_e": {"Y": 1.96, "Sc": 1.74, "B": -0.31}, "charges_of_unlike_sites_e": {"B1": -0.35, "B2": -0.27, "B3": -0.31}, "mean_basin_volumes_Å3": {"Y": 15.0, "Sc": 12.6, "B": 9.0}}, "structure": {"cell": {"a": 4.076, "c": 8.146}, "sites": [["Y", "1a", 0, 0, 0], ["Sc", "1b", 0, 0, 0.5], ["B", "2h", 0.5, 0.5, 0.1], ["B", "2h", 0.5, 0.5, 0.401], ["B", "8t", 0.1989, 0.5, 0.2512]], "relaxed_in": "r²SCAN", "starting_structure": "a calculated one from the Alexandria database"}, "ground_state": {"method": "r²SCAN", "program": "our DFT code", "energy_above_hull_meV_per_atom": 82, "magnetic_order": "none"}, "run_times": {"this_property": ["Our DFT code, r²SCAN single point with Bader charges (14 atoms, 800 k-points): 24 s on 4 vCPUs (AMD EPYC)."]}}